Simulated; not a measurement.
{"formula": "Bi2Te3", "space_group": "R-3m", "property": "a calculation that gave no result", "of": {"calculation": "a random alloy's supercell", "settings": {"element": "Bi", "by": "V", "share": 0.37}}, "method": {"name": "a random alloy's supercell, for the crystal as relaxed in r²SCAN+rVV10", "program": "dft"}, "notes": ["The remaining notes are on the crystal's structure and ground state.", "The ground state's two gaps alone don't show whether spin–orbit coupling has inverted the bands.", "Without spin–orbit coupling, the gap in r²SCAN+rVV10 of a compound of Pb, Bi or Po can be far wider than the real one, as it is in PbTe and Bi₂Te₃.", "With spin–orbit coupling a gap in r²SCAN+rVV10 is usually too narrow, unless the bands are inverted, so it needn't be nearer the real one than the gap without."], "caution": "The crystal's structure or ground state is in some doubt; see the notes after the results.", "structure": {"cell": {"a": 4.393, "c": 31.47}, "sites": [["Bi", "6c", 0, 0, 0.3982], ["Te", "3a", 0, 0, 0], ["Te", "6c", 0, 0, 0.2141]], "relaxed_in": "r²SCAN+rVV10", "starting_structure": "a measured one from the Crystallography Open Database"}, "ground_state": {"method": "r²SCAN+rVV10", "program": "dft", "energy_above_hull_meV_per_atom": 0, "magnetic_order": "none"}, "notes_on_the_results": {"notes": ["It was stopped before it finished.", "The remaining notes are on the crystal's structure and ground state.", "Learned potentials relaxed some other structures of this formula and put them higher, and DFT didn't calculate them, so one may still be lower."]}, "run_times": {"this_calculation": ["The learned potential PET-OMat, first guess at the structure, which DFT may not use (5 atoms): 12 s on 4 vCPUs (AMD EPYC).", "r²SCAN+rVV10 single point, 21 runs: from 7 s (5 atoms, 338 k-points, light settings) to 50 s (5 atoms, 288 k-points, spin-polarised, light settings) on 4 vCPUs (Intel Xeon), summing to 8.6 min.", "r²SCAN+rVV10 single point, 13 runs (spin-polarised): from 11 s (10 atoms, 121 k-points, light settings) to 91 s (10 atoms, 144 k-points, light settings) on 16 vCPUs (Intel Xeon), summing to 7.7 min.", "r²SCAN+rVV10 relaxation, 12 runs (spin-polarised): from 49 s (5 atoms, 800 k-points, 6 steps) to 8.2 min (20 atoms, 80 k-points, 16 steps) on 16 vCPUs (Intel Xeon), summing to 30 min.", "r²SCAN+rVV10 relaxation, 2 runs (5 atoms, spin-polarised): 32 s (121 k-points, 4 steps) and 2.1 min (100 k-points, 9 steps) on 4 vCPUs (Intel Xeon).", "r²SCAN+rVV10 single point with band energies (5 atoms, 735 k-points, bands at 482 k-points, spin-polarised): 38 s on 16 vCPUs (Intel Xeon).", "The learned potential PET-OMat, relaxations of the shaken end members, with the choice of their supercell (60 atoms): 57 s on 4 vCPUs (AMD EPYC).", "icet and the learned potential PET-OMat, search for a special quasirandom structure, and its relaxation to start DFT from (60 atoms): 72 s on 4 vCPUs (AMD EPYC).", "r²SCAN+rVV10 relaxation, with its SCF unconverged, 2 runs (60 atoms, 3×3×3 k-mesh, spin-polarised, 1 step): 5.3 to 7.0 h each on 16 vCPUs.", "r²SCAN+rVV10 relaxation, out of memory (60 atoms, 3×3×3 k-mesh, spin-polarised): 5 s on 32 vCPUs (AMD EPYC).", "Together these used 209 vCPU-hours."]}}